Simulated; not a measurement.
{"formula": "BaGdB12", "space_group": "P4/mmm", "property": "Mössbauer parameters", "of": {"nucleus": "155Gd"}, "method": {"name": "r²SCAN", "program": "dft", "known_error": "In our tests its isomer shifts missed 17 measured ones by 0.02 mm/s on average, of a range of 0.7."}, "notes": ["The parameters are for atoms at rest. Velocities are for the γ ray of 86.5 keV. The coupling is eQVzz, for the ground level's tabulated quadrupole moment Q of +1270 mb (Stone, IAEA, INDC(NDS)-0833, 2021).", "The isomer shift is against a source in SmPd₃, from the density at the nucleus by a straight line that is fitted to the measured shifts of 17 sites. Thirteen of those sites are in closely related silicides, and none is in an oxide. In our tests on three metals, Vzz was 0.4 to 1.6 times the measured one.", "Spin–orbit coupling is left out, which can move the gradients at and beside Gd. In our tests it moved some heavy elements' by next to nothing, and Bi's in Bi₂Se₃ by over half.", "The gradients are those of the magnetic state, whose order, uneven filling of the orbitals or slight distortion can give a site a gradient or an asymmetry that the structure's symmetry forbids.", "Where the asymmetry is near 1, the signs and Vzz's axis say little.", "The remaining notes are on the crystal's structure and ground state.", "r²SCAN can choose the wrong magnetic order in a metal."], "caution": "Some of these results are doubtful; see the notes after them.", "structure": {"cell": {"a": 4.176, "c": 8.364}, "sites": [["Ba", "1a", 0, 0, 0], ["Gd", "1b", 0, 0, 0.5], ["B", "2h", 0.5, 0.5, 0.1045], ["B", "2h", 0.5, 0.5, 0.4021], ["B", "8t", 0.2016, 0.5, 0.2559]], "relaxed_in": "r²SCAN", "starting_structure": "a calculated one, made by putting other elements into a structure from the Materials Project or the Crystallography Open Database and relaxing it with the learned potential PET-OMat"}, "values": {"sites": {"Gd": {"isomer_shift_mm_per_s": 0.87, "quadrupole_coupling_mm_per_s": 0.24, "Vzz_1e21_V_per_m2": 0.54, "asymmetry": 0.99}}}, "ground_state": {"method": "r²SCAN", "program": "dft", "energy_above_hull_meV_per_atom": 0, "magnetic_order": "antiferromagnetic"}, "notes_on_the_results": {"notes": ["At Gd, a coarser mesh of k-points changes the quadrupole coupling by 0.03 mm/s.", "At Gd the asymmetry is so near 1 that the quadrupole coupling and Vzz have no sign.", "No hyperfine field is given, since in our tests at Eu and Gd its contact part was 3 to 8 times the whole measured field."]}, "run_times": {"this_property": ["r²SCAN single point with electric field gradients, 2 runs (28 atoms, spin-polarised): 16 s (192 k-points) and 37 s (324 k-points) on 16 vCPUs (Intel Xeon)."]}}